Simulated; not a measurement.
{"formula": "C16H14CoN8", "space_group": "P2_1/c", "property": "magnetic ground state among collinear orders", "method": {"name": "r²SCAN+rVV10", "program": "dft", "known_error": "On insulators without a U in our tests, it told rightly whether a magnet has a net moment or is an antiferromagnet in 124 of 135, missed measured ordered moments by 0.4 μB on average, and gave an order to 9 of 22 that really have none. Its competing phases and elements may have used any of our builds. Put on one zero, their energies agreed within 0.13 meV per atom in nine of ten, but about one magnetic run in fifty ended in another state."}, "notes": ["The moments are spins alone, and a site's is that within a sphere whose radius is about 0.4 of its atom's shortest bond.", "A label such as N3 counts that element's sites, in the structure's order.", "Without a U, the gap in r²SCAN+rVV10 of a compound with moments on an open d shell can be several times too narrow."], "caution": "Some of these results are doubtful; see the notes after them.", "structure": {"cell": {"a": 8.95, "b": 12.81, "c": 7.273, "beta": 101.58}, "sites": [["Co", "2a", 0, 0, 0], ["C", "4e", 0.1032, 0.2262, 0.0387], ["C", "4e", 0.1681, 0.5984, 0.8929], ["C", "4e", 0.1813, 0.596, 0.205], ["C", "4e", 0.1985, 0.1886, 0.5837], ["C", "4e", 0.3032, 0.112, 0.1183], ["C", "4e", 0.3542, 0.2041, 0.6502], ["C", "4e", 0.4059, 0.1929, 0.1666], ["C", "4e", 0.4619, 0.1148, 0.6995], ["N", "4e", 0.1166, 0.5769, 0.7372], ["N", "4e", 0.1448, 0.5706, 0.3439], ["N", "4e", 0.1539, 0.1278, 0.0558], ["N", "4e", 0.2331, 0.6276, 0.0605], ["H", "4e", 0.0185, 0.735, 0.5121], ["H", "4e", 0.1509, 0.1104, 0.5697], ["H", "4e", 0.3391, 0.0312, 0.1296], ["H", "4e", 0.4079, 0.0505, 0.76], ["H", "4e", 0.497, 0.0856, 0.5731], ["H", "4e", 0.4351, 0.6387, 0.702], ["H", "4e", 0.5254, 0.1761, 0.2198]], "relaxed_in": "r²SCAN+rVV10", "starting_structure": "a measured one from the Crystallography Open Database"}, "values": {"magnetic_order": "ferromagnetic", "kind_of_order_is_decided_in_this_method": false, "net_moment_μB_per_formula_unit": 3.0, "magnetisation_T": 0.086, "site_moments_μB": {"Co": 2.58, "N3": 0.03}, "list_of_orders": [{"order": "spins opposed in all of the Co–Co pairs at 7.27 Å, half at 7.37 Å and all at 8.95 Å", "energy_meV_per_magnetic_atom": -0.2}, {"order": "spins opposed in all of the Co–Co pairs at 7.27 Å, half at 7.37 Å and none at 8.95 Å", "energy_meV_per_magnetic_atom": -0.2}, {"order": "parallel spins", "energy_meV_per_magnetic_atom": 0}, {"order": "spins opposed in none of the Co–Co pairs at 7.27 Å, none at 7.37 Å and all at 8.95 Å", "energy_meV_per_magnetic_atom": 0.0}]}, "ground_state": {"method": "r²SCAN+rVV10", "program": "dft", "energy_above_hull_meV_per_atom": 227}, "notes_on_the_results": {"notes": ["By their coarse meshes of k-points, the list's energies can be several meV off.", "The magnetic order is undecided, since the lowest states are too close to rank with confidence. One of them has opposed spins and no net moment, and the values are for another. The spins lie 7.3 Å or more apart and hardly couple, so they would be paramagnetic at all but the lowest temperatures.", "No state is clearly lower than this one, of those found from nine collinear starts. The list's distances and energies, per Co, are from rougher runs with fewer k-points, on the structure relaxed from parallel spins. With the full k-points, and relaxed only where that promised a gain, the best other state lies 0.2 meV per Co lower. That is so slight that parallel spins are shown by convention. The gap depends on the order: in r²SCAN+rVV10 and on the same k-points, another state, with opposed spins and no net moment, has a gap that is 0.25 eV wider. The list leaves out further states, from 0.0 up."]}}